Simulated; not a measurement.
{"formula": "Ta2AlC", "space_group": "P6_3/mmc", "property": "a first look at the phonon spectrum and its stability", "method": {"name": "harmonic phonons in a learned potential, starting from the crystal as relaxed in r²SCAN", "program": "the learned potential PET-MAD", "settings": {"potential": "PET-MAD"}, "run_in": "PET-MAD", "by_quantity": ["standard entropy: PET-MAD, harmonic, on a structure that the potential relaxed and DFT didn't, at 298 K", "heat capacity: PET-MAD, harmonic, at constant volume, on a structure that the potential relaxed and DFT didn't, at 298 K", "highest phonon at Γ without LO–TO splitting: PET-MAD, harmonic, on a structure that the potential relaxed and DFT didn't"], "in_general": "The potential, and not DFT, relaxes the crystal. Force constants come from moving each atom in a supercell. A potential has no electric fields or spins, so the LO–TO splitting is missing. In PET-MAD, 14 of 217 non-magnetic crystals known at room temperature have imaginary modes, and nine in ten of the stable ones' entropies lie within 8% of measured ones (CRC Handbook; Robie and Hemingway, 1995). The potential gives the forces, and no DFT is run. Our own scripts relax the crystal, and find the force constants and frequencies at the calculated wavevectors. phonopy interpolates, and the scripts sum over its modes."}, "notes": ["Dispersion: every mode's frequency in cm⁻¹ along three lines from Γ, in the reciprocal axes of the conventional cell, up to the wave that doubles the primitive cell. A point with * is interpolated."], "values": {"has_no_imaginary_phonon_by_a_learned_potential": true, "lowest_optical_phonon_at_Γ_(negative_if_imaginary)_by_a_learned_potential_in_cm⁻¹": 57, "highest_phonon_at_Γ_without_the_LO_shift_by_a_learned_potential_in_cm⁻¹": 607, "lowest_phonon_among_the_waves_that_double_the_cell_(negative_if_imaginary)_by_a_learned_potential_in_cm⁻¹": 37, "most_imaginary_phonon_(negative_or_0_if_there_is_none)_by_a_learned_potential_in_cm⁻¹": 0, "top_of_the_phonon_spectrum_by_a_learned_potential_in_cm⁻¹": 666, "mean_phonon_frequency_by_a_learned_potential_in_cm⁻¹": 281, "ratio_of_the_lowest_phonon_gap's_upper_edge_to_its_lower_(1_if_there_is_no_gap)_by_a_learned_potential": 1.24, "zero-point_energy_by_a_learned_potential_in_meV_per_atom": 52.3, "vibrational_entropy_at_298_K_by_a_learned_potential_in_J/(K·mol_of_atoms)": 26.1, "harmonic_heat_capacity_at_298_K_by_a_learned_potential_in_J/(K·mol_of_atoms)": 20.7}, "structure": {"cell": {"a": 3.075, "c": 13.932}, "sites": [["Ta", "4f", "1/3", "2/3", 0.5904], ["Al", "2c", "1/3", "2/3", 0.25], ["C", "2a", 0, 0, 0]], "relaxed_in": "r²SCAN", "starting_structure": "a calculated one from the Materials Project"}, "notes_on_the_results": {"notes": ["Harmonic phonons in the learned potential PET-MAD, which learned r²SCAN, from moving each atom in a supercell at least 10 Å across. The potential itself relaxed the crystal, to 14.28 Å³ per atom, and every value here is for that structure, which DFT didn't relax.", "Stability: no mode is imaginary at the wavevectors that were calculated, and the interpolation finds none between them, though it can miss a weak instability to a uniform strain.", "At Γ the optical modes are at 57 (×2), 71, 110 (×2), 123 (×2), 160, 161 (×2), 161 (×2), 183, 299, 312, 603, 603 (×2), 604 and 607 (×2) cm⁻¹. The whole spectrum's top is 666 cm⁻¹.", "On the zone's boundary, where a wave doubles the cell, the lowest mode at each point is 37 cm⁻¹ at A, 112 cm⁻¹ at M and 113 cm⁻¹ at L. The softest has 93% of its kinetic energy on Ta, and moves the atoms mostly perpendicular to c.", "Branches, with each element's share of their kinetic energy: 16 from 0 to 242 cm⁻¹ (74% Ta, 26% Al); 2 from 299 to 314 cm⁻¹ (96% Al); 6 from 602 to 666 cm⁻¹ (98% C). The widest gap between them spans 288 cm⁻¹. The lowest gap runs from 242 to 299 cm⁻¹, and the frequency of its upper edge is 1.24 times that of its lower edge.", "The mean frequency is 281 cm⁻¹. By element it is 138 for Ta, 233 for Al and 614 for C. At 298 K the root-mean-square displacement along one axis, averaged over all directions, is 0.057 Å for Ta, 0.085 Å for Al and 0.064 Å for C.", "The zero-point energy is 52.3 meV per atom, and the vibrational free energy, with it, is 13 meV per atom at 298 K, −96 at 600 K and −297 at 1000 K. At 298 K the entropy is 26.1 and the heat capacity at constant volume 20.7 J/(K·mol of atoms), which is 83% of 3R. These leave out anharmonicity, thermal expansion and any part of the electrons or spins.", "Along (ζ, 0, 0), ζ = 0: 0 (×3), 57 (×2), 71, 110 (×2), 123 (×2), 160, 161 (×2), 161 (×2), 183, 299, 312, 603, 603 (×2), 604, 607 (×2); ζ = 1/8*: 44, 51, 55, 69, 70, 73, 113, 123, 123, 124, 158, 166, 167, 172, 179, 198, 302, 311, 603, 604, 605, 607, 613, 616; ζ = 1/4*: 69, 84, 91, 96, 110, 114, 119, 126, 131, 135, 162, 175, 178, 185, 212, 222, 307, 309, 603, 606, 610, 612, 636, 637; ζ = 3/8*: 97, 112, 116 (×2), 123, 127, 132, 137, 140, 148, 181, 183, 183, 188, 234, 238, 311, 311, 605, 608, 622, 623, 656, 657; ζ = 1/2: 112, 116, 120, 121, 125, 132, 136, 144, 145, 154, 183, 184, 189, 194, 241, 242, 312, 313, 605, 609, 628, 629, 664, 666.", "Along (ζ, ζ, 0), ζ = 0: as above; ζ = 1/6: 77, 98, 99, 112, 113, 118, 128, 133, 134, 137, 161, 184, 187, 188, 218, 226, 308, 310, 602, 606, 614, 615, 641, 642; ζ = 1/4*: 108, 121, 124, 125, 128, 133, 138, 144, 147, 150, 184, 196, 205, 212, 234, 235, 312, 313, 607, 609, 625, 627, 649, 652; ζ = 1/3: 118 (×2), 131 (×2), 139, 143 (×2), 144, 146 (×2), 200, 205, 223 (×2), 232, 232, 314 (×2), 610, 610, 636 (×2), 640 (×2); ζ = 1/2: 112, 116, 120, 121, 125, 132, 136, 144, 145, 154, 183, 184, 189, 194, 241, 242, 312, 313, 605, 609, 628, 629, 664, 666.", "Along (0, 0, ζ), ζ = 0: as above; ζ = 1/8*: 10 (×2), 12, 55 (×2), 69, 111 (×2), 122 (×2), 161 (×2), 161 (×2), 161, 182, 300, 312, 603, 604 (×2), 604, 607 (×2); ζ = 1/4*: 20 (×2), 24, 51 (×2), 64, 113 (×2), 121 (×2), 161 (×2), 161 (×2), 164, 180, 301, 310, 603, 604 (×2), 604, 606 (×2); ζ = 3/8*: 29 (×2), 36, 45 (×2), 56, 115 (×2), 120 (×2), 161 (×2), 161 (×2), 168, 177, 304, 308, 603, 604, 604 (×2), 606 (×2); ζ = 1/2: 37 (×4), 47 (×2), 117 (×4), 161 (×4), 173 (×2), 306 (×2), 604 (×2), 605 (×4)."]}, "run_times": {"this_calculation": ["The learned potential PET-MAD, relaxation, and finite-displacement phonons in a supercell (192 atoms, 48 displacements): 27 s on 4 vCPUs (Intel Xeon).", "phonopy, phonon spectrum and thermal properties from given force constants (8 atoms): 2 s on 4 vCPUs (Intel Xeon).", "phonopy, phonon dispersion from given force constants (8 atoms): 2 s on 4 vCPUs (Intel Xeon).", "Together these used 2.1 vCPU-minutes."]}}